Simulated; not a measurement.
{"formula": "AgAlTe2", "space_group": "I-42d", "property": "relaxed structure and ground state", "method": {"name": "SCAN", "program": "VASP 6.6.1", "in_general": "The crystal is relaxed with density functional theory in VASP, a plane-wave PAW code, using SCAN, a meta-GGA functional, with spin. DFT starts from a learned potential's guess (PET-MAD or PET-OMat) where that lies near the starting structure, and from the starting structure too where the guess goes far. A few collinear magnetic orders are tried wherever a moment survives, and the relaxation keeps the starting symmetry unless such an order lowers it. All this is at 0 K, for perfectly ordered crystals, without zero-point energy, spin–orbit coupling, a Hubbard U or long-range dispersion forces. VASP gives the energies, forces and stresses, and our own optimiser moves the atoms and the cell, with the stress corrected for the finite cutoff.", "caveats": ["Spin–orbit coupling, which is left out, may narrow this gap. In our tests on 257 tellurides, pooled over methods from PBE and r²SCAN to hybrids and G₀W₀, it took 0.2 eV off the gap in the median, and up to 0.6."]}, "values": {"volume_Å3_per_atom": 30.25, "density_g_per_cm3": 5.35, "formation_energy_eV_per_atom": -0.386, "band_gap_eV": 1.5, "least_direct_gap_eV": 1.5, "magnetic_order": "none"}, "structure": {"cell": {"a": 6.332, "c": 12.073}, "sites": [["Ag", "4a", 0, 0, 0], ["Al", "4b", 0, 0, 0.5], ["Te", "8d", 0.2688, 0.25, 0.125]], "relaxed_in": "SCAN", "starting_structure": "a measured one from the Crystallography Open Database", "before_relaxation": {"space_group": "I-42d", "cell": {"a": 6.296, "c": 11.83}, "sites": [["Ag", "4a", 0, 0, 0], ["Al", "4b", 0, 0, 0.5], ["Te", "8d", 0.26, 0.25, 0.125]]}}, "measured": ["Measured at an unlisted temperature: a = 6.296 Å and c = 11.830 Å (Hahn et al., Zeitschrift für anorganische und allgemeine Chemie, 1953; COD 1509169). The relaxed volume is 3.2% larger. In the measured cell, the relaxed fractional coordinates put every atom within 0.06 Å of its measured place."], "notes_on_the_results": {"notes": ["Relaxed AgAlTe₂: space group I-42d, 8 atoms in the primitive cell, 30.25 Å³ per atom, 5.35 g/cm³", "Neighbours: Ag has 4 Te at 2.77 Å [AgTe₄ tetrahedron, angles 107 to 114°]. Al has 4 Te at 2.63 Å [AlTe₄ tetrahedron]. Te has 2 Al at 2.63 Å and 2 Ag at 2.77 Å.", "Formation energy: −0.386 eV per atom, from fcc Ag (space group Fm-3m), fcc Al (space group Fm-3m) and trigonal Te (space group P3_121).", "Magnetism: no moments survive from a start with parallel spins.", "Band gap (SCAN): 1.50 eV, direct, at Γ. Spin–orbit coupling, which is left out, may narrow this gap. In our tests on 257 tellurides, pooled over methods from PBE and r²SCAN to hybrids and G₀W₀, it took 0.2 eV off the gap in the median, and up to 0.6."]}, "run_times": {"this_calculation": ["VASP, SCAN single point, 2 runs (8 atoms): 96 s (3×3×3 k-mesh, spin-polarised, light settings) and 3.0 min (5×5×5 k-mesh) on 4 vCPUs (AMD EPYC).", "The learned potential PET-OMat, finite-difference Hessian to precondition DFT's relaxation (8 atoms): 12 s on 4 vCPUs (AMD EPYC).", "VASP, SCAN relaxation (8 atoms, 3×3×3 k-mesh, 3 steps): 4.3 min on 4 vCPUs (AMD EPYC).", "VASP, SCAN single point with band energies (8 atoms, 36 k-points, bands at 52 k-points): 7.0 min on 4 vCPUs (AMD EPYC).", "Together these used 65 vCPU-minutes."]}}